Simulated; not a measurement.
{"formula": "CsAuPSeS2", "space_group": "C2/m", "property": "electric field gradients and quadrupole couplings", "method": {"name": "r²SCAN+rVV10", "program": "dft", "known_error": "These runs use's own PAW data, which differ from the ground state's."}, "notes": ["The gradients are for atoms at rest. Vzz is the tensor's principal value of largest size. A coupling is the size of eQVzz/h, for the isotope's tabulated quadrupole moment Q (Stone, IAEA, INDC(NDS)-0833, 2021).", "Spin–orbit coupling is left out, which can move the gradients at and beside Au. In our tests it moved some heavy elements' by next to nothing, and Bi's in Bi₂Se₃ by over half.", "The remaining notes are on the crystal's structure and ground state.", "The gap in r²SCAN+rVV10 is typically 20 to 30% too narrow, by our tests."], "caution": "Some of these results are doubtful; see the notes after them.", "structure": {"cell": {"a": 12.534, "b": 7.245, "c": 7.954, "beta": 112.33}, "sites": [["Cs", "4i", 0.2057, 0, 0.7169], ["Au", "4g", 0, 0.2635, 0], ["P", "4i", 0.4681, 0, 0.346], ["Se", "4i", 0.284, 0, 0.2232], ["S", "8j", 0.0485, 0.262, 0.3088]], "relaxed_in": "r²SCAN+rVV10", "starting_structure": "a calculated one from the Open Quantum Materials Database"}, "values": {"sites": {"Cs": {"Vzz_1e21_V_per_m2": 4.38, "asymmetry": 0.93, "isotope": "133Cs", "quadrupole_coupling_size_MHz": 0.363, "highest_NQR_line_MHz": 0.07}, "Au": {"Vzz_1e21_V_per_m2": -53.4, "asymmetry": 0.12, "Vzz_axis": "towards a neighbouring S", "isotope": "197Au", "quadrupole_coupling_size_MHz": 706, "highest_NQR_line_MHz": 354}, "P": {"Vzz_1e21_V_per_m2": -1.71, "asymmetry": 0.43}, "Se": {"Vzz_1e21_V_per_m2": 50.7, "asymmetry": 0.18}, "S": {"Vzz_1e21_V_per_m2": 17.5, "asymmetry": 0.94, "isotope": "33S", "quadrupole_coupling_size_MHz": 29.4, "highest_NQR_line_MHz": 16.8}}}, "ground_state": {"method": "r²SCAN+rVV10", "program": "dft", "energy_above_hull_meV_per_atom": 2, "magnetic_order": "none"}, "notes_on_the_results": {"notes": ["By Löwdin's projections in the DFT code, Au's d orbitals hold 9.67 electrons, and dxy + dx²−y² − (dxz + dyz)/2 − dz² is +0.25, with z along the axis of Vzz. These counts move charge from anions to cations, so they compare only between sites with like neighbours, and to about 0.03 electron. A positive imbalance makes Vzz more positive, but uneven p orbitals, which aren't counted, often outweigh it.", "The gradient at Au is less sure than the known error says. Those of linear gold(I) were 11 to 38% too small, and those of square-planar gold(III) up to 1.9 mm/s off, most of all where the measured one is near zero.", "Where the asymmetry is near 1, Vzz's sign and axis say little."]}, "run_times": {"this_property": ["r²SCAN+rVV10 single point with electric field gradients (12 atoms, 5×5×5 k-mesh): 20 s on 4 vCPUs (Intel Xeon).", "r²SCAN+rVV10 single point (12 atoms, 5×5×5 k-mesh): 12 s on 16 vCPUs (AMD EPYC).", "Together these used 4.5 vCPU-minutes."]}}